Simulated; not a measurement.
{"material": "amorphous La₀.₉Y₀.₁O₁.₅ on Si", "family": "amorphous insulators on silicon, germanium and other cubic channels", "design": {"channel": "Si", "host": "La", "guest": "Y", "share": 0.1, "nitrogen": 0}, "what": "one cell of amorphous La₀.₉Y₀.₁O₁.₅", "formula": "La34Y4O57", "method": "Quenched from the melt with the learned potential PET-MAD, which also gave the vibrations, and relaxed with its cell in r²SCAN (our DFT code). The gap with vibrations is from one snapshot, so its difference from the gap at rest is noisy. A gap is at Γ. It passes over one filled level for every 20 anions, and up to as many empty ones that are spread over fewer than ten atoms. The optical permittivity is from r²SCAN in VASP.", "check_against_measurements": {"summary": "This method failed its check, against internal photoemission from one group on 12 channels and photoemission from seven groups on silicon. Between channels, a change in the insulator's conduction edge over the channel's valence edge was 0.68 eV off (root mean square), where 0.5 was allowed and predicting no change gives 0.70. A change of insulator was 0.69 eV off for electrons, against 0.64, and 0.87 for holes, against 0.92. Without silica, both were about twice as far off as predicting no change. Against internal photoemission, the conduction edges of insulators other than silica lay 0.5 eV too low on silicon, on average, and 0.5 eV too high on germanium. Barriers for holes were 0.7 eV too high on average, and Al₂O₃'s and HfO₂'s on silicon 0.9 to 2.3 eV too high. Nine of the alloy channels weren't compared, SiGe among them. The channel's gap, which the barrier for electrons subtracts, is unchecked, as are the density, the permittivity and the bonds.", "properties": {}}, "caveats": ["By our own rule, a cell is partly crystallised if its cations' strongest Bragg peak is over half a perfect crystal's. Glassy ones have 0.15 to 0.4 of it, and some lie between.", "The hybrid's gaps of these glasses can miss those of real films by about 2 eV either way. Silica's is 9.9 eV against a measured 8.9 (Afanas'ev and Stesmans, 2000)."], "quench_ps": 13.8, "partly_crystallised": false, "density_g_cm3": 5.812, "optical_permittivity_zz": 4.081, "gap_ev": {"r2scan": 3.677, "hse06": 4.646, "dielectric_dependent_pbe0": 5.338, "dielectric_dependent_pbe0_with_vibrations": 4.877}, "cations": {"La": {"anions_around": 6.147, "median_bond_angstrom": 2.441}, "Y": {"anions_around": 5.75, "median_bond_angstrom": 2.261}}, "largest_force_left_ev_angstrom": 0.149, "structure_from_learned_potential": {"lattice_angstrom": [[12.089, 0.0, 0.0], [0.0, 12.089, 0.0], [0.0, 0.0, 12.089]], "sites_fractional": [["O", 0.4944, 0.2347, 0.4726], ["La", 0.722, 0.8263, 0.6834], ["Y", 0.2126, 0.3179, 0.9936], ["O", 0.7422, 0.733, 0.3239], ["La", 0.1916, 0.1001, 0.7713], ["La", 0.8731, 0.4971, 0.3359], ["O", 0.0291, 0.5377, 0.2273], ["O", 0.6983, 0.214, 0.2359], ["O", 0.8197, 0.6508, 0.06], ["O", 0.8791, 0.8424, 0.5769], ["La", 0.0077, 0.8283, 0.7914], ["O", 0.7556, 0.9855, 0.3112], ["La", 0.9707, 0.3388, 0.8205], ["O", 0.2731, 0.2508, 0.6347], ["La", 0.5303, 0.2839, 0.8857], ["La", 0.906, 0.8406, 0.3778], ["La", 0.8622, 0.167, 0.3426], ["O", 0.0957, 0.2025, 0.9135], ["La", 0.2389, 0.8171, 0.9852], ["O", 0.5705, 0.3463, 0.6966], ["La", 0.3844, 0.0974, 0.0897], ["La", 0.785, 0.3252, 0.0877], ["O", 0.3533, 0.8333, 0.7926], ["O", 0.5923, 0.6675, 0.9884], ["O", 0.7184, 0.4607, 0.2153], ["O", 0.9794, 0.1007, 0.1851], ["O", 0.5191, 0.4789, 0.4916], ["O", 0.5064, 0.7357, 0.3078], ["Y", 0.6648, 0.0535, 0.1646], ["O", 0.2765, 0.9668, 0.4135], ["La", 0.3695, 0.5393, 0.0837], ["O", 0.6095, 0.9487, 0.5659], ["O", 0.8877, 0.4407, 0.9705], ["O", 0.2412, 0.2112, 0.1437], ["O", 0.3454, 0.02, 0.6469], ["O", 0.8425, 0.4752, 0.7255], ["O", 0.1165, 0.7084, 0.6767], ["O", 0.171, 0.2053, 0.3978], ["La", 0.1377, 0.3568, 0.2659], ["La", 0.4809, 0.6866, 0.818], ["La", 0.5893, 0.3562, 0.3339], ["La", 0.9785, 0.072, 0.0034], ["O", 0.8022, 0.1578, 0.5332], ["O", 0.8409, 0.9745, 0.7821], ["O", 0.332, 0.6481, 0.9347], ["La", 0.3509, 0.8492, 0.2745], ["O", 0.096, 0.704, 0.9238], ["La", 0.4021, 0.5863, 0.3913], ["La", 0.3325, 0.1309, 0.4864], ["O", 0.2805, 0.6984, 0.1696], ["O", 0.4896, 0.504, 0.237], ["O", 0.9802, 0.0257, 0.4199], ["O", 0.9733, 0.6625, 0.4274], ["O", 0.8428, 0.198, 0.9294], ["O", 0.0329, 0.1967, 0.6832], ["La", 0.6194, 0.8743, 0.382], ["La", 0.6443, 0.6297, 0.1867], ["O", 0.0759, 0.8414, 0.2819], ["O", 0.9295, 0.3284, 0.249], ["O", 0.0922, 0.4572, 0.6833], ["La", 0.1259, 0.0321, 0.2864], ["O", 0.6093, 0.8846, 0.8422], ["O", 0.836, 0.7349, 0.8283], ["O", 0.9757, 0.437, 0.4842], ["Y", 0.7208, 0.0682, 0.8835], ["La", 0.0133, 0.5672, 0.0418], ["La", 0.4034, 0.3933, 0.619], ["O", 0.6441, 0.6406, 0.7092], ["Y", 0.4587, 0.9856, 0.7848], ["O", 0.7338, 0.394, 0.443], ["O", 0.1078, 0.4451, 0.9111], ["O", 0.109, 0.9564, 0.6686], ["La", 0.7488, 0.549, 0.8865], ["O", 0.5107, 0.9821, 0.2307], ["La", 0.9346, 0.0405, 0.6101], ["O", 0.2069, 0.451, 0.1152], ["La", 0.2512, 0.8485, 0.5946], ["O", 0.3752, 0.3735, 0.9483], ["O", 0.2376, 0.4767, 0.3868], ["O", 0.5884, 0.1206, 0.7705], ["O", 0.2876, 0.7353, 0.4375], ["La", 0.1024, 0.3175, 0.5513], ["La", 0.9738, 0.5872, 0.6051], ["La", 0.2018, 0.5738, 0.7969], ["La", 0.1368, 0.661, 0.3232], ["O", 0.2729, 0.9534, 0.1288], ["La", 0.7433, 0.8031, 0.9787], ["O", 0.104, 0.949, 0.9107], ["O", 0.3584, 0.0869, 0.8989], ["O", 0.78, 0.9825, 0.0377], ["O", 0.5864, 0.1369, 0.0164], ["La", 0.6266, 0.1487, 0.5849], ["O", 0.6513, 0.4013, 0.9646], ["La", 0.6842, 0.4731, 0.6067], ["O", 0.3741, 0.5579, 0.7054]]}, "structure_after_r2scan": {"lattice_angstrom": [[11.932, 0.078, 0.836], [0.078, 11.91, -0.287], [0.836, -0.287, 12.109]], "sites_fractional": [["O", 0.546, 0.1294, 0.3661], ["La", 0.7487, 0.8134, 0.6975], ["Y", 0.2137, 0.349, 0.9675], ["O", 0.7281, 0.7336, 0.3781], ["La", 0.2046, 0.1153, 0.7584], ["La", 0.8783, 0.4757, 0.3572], ["O", 0.0069, 0.4811, 0.1976], ["O", 0.7562, 0.2083, 0.2143], ["O", 0.7708, 0.6647, 0.0869], ["O", 0.9138, 0.8176, 0.5665], ["La", 0.0038, 0.8436, 0.8237], ["O", 0.7589, 0.9841, 0.3286], ["La", 0.9526, 0.3307, 0.8271], ["O", 0.2695, 0.2435, 0.6183], ["La", 0.5338, 0.2977, 0.8554], ["La", 0.9088, 0.8317, 0.3619], ["La", 0.8728, 0.1632, 0.3536], ["O", 0.0935, 0.2201, 0.9115], ["La", 0.2213, 0.8219, 0.0136], ["O", 0.5507, 0.3338, 0.6687], ["La", 0.3957, 0.0954, 0.0336], ["La", 0.7264, 0.3253, 0.0718], ["O", 0.3673, 0.885, 0.8554], ["O", 0.5527, 0.674, 0.9722], ["O", 0.7194, 0.4607, 0.2507], ["O", 0.0316, 0.1438, 0.1993], ["O", 0.4333, 0.388, 0.466], ["O", 0.4739, 0.7398, 0.3938], ["Y", 0.665, 0.0529, 0.2], ["O", 0.2893, 0.9582, 0.4049], ["La", 0.4098, 0.5459, 0.06], ["O", 0.6166, 0.9302, 0.6096], ["O", 0.8492, 0.4479, 0.9768], ["O", 0.274, 0.2321, 0.0892], ["O", 0.3745, 0.0103, 0.6216], ["O", 0.754, 0.3959, 0.7791], ["O", 0.124, 0.732, 0.6931], ["O", 0.2106, 0.1975, 0.376], ["La", 0.151, 0.3282, 0.243], ["La", 0.4683, 0.7128, 0.8079], ["La", 0.5818, 0.3343, 0.3352], ["La", 0.9754, 0.0981, 0.0298], ["O", 0.8187, 0.1451, 0.5508], ["O", 0.8569, 0.9724, 0.7739], ["O", 0.3199, 0.6558, 0.9228], ["La", 0.3867, 0.8373, 0.2603], ["O", 0.0759, 0.7106, 0.9424], ["La", 0.359, 0.5669, 0.4215], ["La", 0.3571, 0.132, 0.4647], ["O", 0.3123, 0.7039, 0.1586], ["O", 0.4756, 0.5213, 0.2533], ["O", 0.9895, 0.0086, 0.4083], ["O", 0.9754, 0.6483, 0.3746], ["O", 0.84, 0.2051, 0.9377], ["O", 0.0344, 0.2053, 0.6763], ["La", 0.6068, 0.8806, 0.4258], ["La", 0.6387, 0.6352, 0.2444], ["O", 0.081, 0.826, 0.2212], ["O", 0.9867, 0.3177, 0.3825], ["O", 0.1469, 0.4792, 0.6403], ["La", 0.1488, 0.0183, 0.2815], ["O", 0.6181, 0.9075, 0.8562], ["O", 0.8249, 0.7387, 0.8528], ["O", 0.9003, 0.4961, 0.5545], ["Y", 0.7268, 0.0672, 0.8887], ["La", 0.9615, 0.5771, 0.0461], ["La", 0.3697, 0.4063, 0.6563], ["O", 0.6543, 0.6303, 0.7237], ["Y", 0.4852, 0.9962, 0.7567], ["O", 0.7099, 0.3273, 0.4544], ["O", 0.0825, 0.4591, 0.907], ["O", 0.1245, 0.9647, 0.6746], ["La", 0.7171, 0.5624, 0.8981], ["O", 0.5786, 0.8814, 0.1981], ["La", 0.9585, 0.0325, 0.6062], ["O", 0.2324, 0.4685, 0.1089], ["La", 0.2613, 0.8465, 0.5745], ["O", 0.3601, 0.4044, 0.8607], ["O", 0.1863, 0.4774, 0.378], ["O", 0.6204, 0.1321, 0.7676], ["O", 0.2136, 0.7127, 0.4361], ["La", 0.1044, 0.3254, 0.5315], ["La", 0.041, 0.6331, 0.5496], ["La", 0.1902, 0.5925, 0.7995], ["La", 0.1452, 0.6283, 0.2558], ["O", 0.3045, 0.9583, 0.1368], ["La", 0.6892, 0.8198, 0.0129], ["O", 0.0949, 0.962, 0.9421], ["O", 0.3843, 0.1432, 0.8527], ["O", 0.7843, 0.9889, 0.0426], ["O", 0.5913, 0.1528, 0.0395], ["La", 0.6414, 0.1644, 0.574], ["O", 0.5846, 0.4268, 0.9945], ["La", 0.7148, 0.4592, 0.6202], ["O", 0.3712, 0.6098, 0.6614]]}, "run_times": ["r²SCAN and HSE06 on the channel's crystal in our DFT code (8 atoms): 26 s on 16 vCPUs (Intel Xeon).", "melt, quench and vibrations of the glass with PET-MAD, 6 runs (95 atoms): 1,788 to 1,852 s each on 4 vCPUs (AMD EPYC).", "r²SCAN relaxation of the glass in our DFT code, 6 runs (95 atoms): 297 to 774 s each on 16 vCPUs (AMD EPYC, Intel Xeon).", "levels of the glass in our DFT code, once with HSE06 and twice with dielectric-dependent PBE0, 6 runs (95 atoms): 332 to 578 s each on 16 vCPUs (AMD EPYC, Intel Xeon).", "melt and quench of the insulator on the channel with PET-MAD, 10 runs (204 atoms): 980 to 2,037 s each on 16 vCPUs (AMD EPYC).", "r²SCAN relaxation of the stack in our DFT code, 10 runs (204 atoms): 153 to 421 s each on 16 vCPUs (AMD EPYC, Intel Xeon)."]}